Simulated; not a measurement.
{"formula": "Ta2MnSi3", "space_group": "P6_3/mmc", "property": "magnetic moments under pressure", "method": {"name": "r²SCAN, from cells of slightly less and more volume with the shape and atoms relaxed, at 0 K", "program": "dft", "known_error": "In our tests of r²SCAN on three strongly magnetic metals, the net moment's fall with pressure was within 12% of the measured one in two of them, but three times too small in YFe₂, and in 29 crystals whose d ln m/d ln V was 1 or more, another meta-GGA found no magnetic order in half, and typically differed by a factor of two in the rest."}, "notes": ["The values leave out spin–orbit coupling.", "The remaining notes are on the crystal's structure and ground state.", "r²SCAN can give a metal moments that are too large, or that the real one lacks, and can choose the wrong order."], "caution": "The crystal's structure or ground state is in some doubt; see the notes after the results.", "structure": {"cell": {"a": 4.916, "c": 7.589}, "sites": [["Ta", "4f", "1/3", "2/3", 0.0679], ["Mn", "2a", 0, 0, 0], ["Si", "6h", 0.8322, 0.6644, 0.25]], "relaxed_in": "r²SCAN", "starting_structure": "a calculated one from the Open Quantum Materials Database"}, "values": {"log_moment_slope_with_log_volume": 4.45, "hydrostatic_bulk_modulus_GPa": 227}, "ground_state": {"method": "r²SCAN", "program": "dft", "energy_above_hull_meV_per_atom": 68, "magnetic_order": "ferromagnetic", "kind_of_order_is_decided_in_this_method": false}, "notes_on_the_results": {"notes": ["With 2% less and more volume (steps of 0.02 in ln V), and the shape and atoms relaxed, in the same magnetic order, the pressure changes by +4.75 and −4.33 GPa, which is a bulk modulus of 227 GPa. Each 1% of volume changes a by 0.35% and c by 0.30%.", "The integral of the spin density's size, which is 0.25 μB per atom, changes by −8.73% when squeezed and by +9.06% when stretched, so d ln m/d ln V is 4.45. The net moment changes by −0.068 and +0.063 μB per formula unit.", "The remaining notes are on the crystal's structure and ground state.", "The magnetic order is undecided, since the lowest states are too close to rank with confidence."]}, "run_times": {"this_property": ["r²SCAN relaxation in a fixed cell, 5 runs (12 atoms, 700 k-points, spin-polarised): from 10 s (1 step) to 30 s (4 steps) on 16 vCPUs (Intel Xeon), summing to 90 s."]}}